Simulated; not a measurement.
{"material": "amorphous SiO₂/largely crystalline HfO₂ with an oxide layer of 50% Be and 50% V", "family": "dipole layers between amorphous silica and largely crystalline hafnia", "design": {"dopant": "V", "codopant": "Be", "share": 50}, "added_cations_1e14_per_cm2": {"Be": 3.63, "V": 3.63}, "method": "Learned potentials made this structure. NEP89 quenched the two films, and PET-MAD relaxed them, and then, with every mass set to 25 u, melted the middle of the stack at 5000 K, held it at 3200 K for 4.5 ps, cooled it to 1400 K in 9 ps and then to 100 K, and relaxed it. r²SCAN at 500 eV (PAW, Γ point, dipole correction) then relaxed it for up to 12 steps, towards 0.12 eV/Å. Atoms tagged 0 stayed where the potentials put them, and those tagged 2 moved as one body. The undoped stacks' and crystalline oxides' values were calculated beforehand in the DFT code, with the same PAW files. A threshold shift is the vacuum step of a blank, which is the same stack with a layer of HfO₂, less this stack's.", "check_against_measurements": "This method missed its check: for six elements, differences between mean shifts were 0.32 V off, where 0.25 was allowed and predicting no change gives 0.44. That supports a large change's direction, and not its size. The other quantities are unchecked. No measured shift was compared for Be. No measured shift was compared for V.", "limits": "There is no silicon channel, gate metal or fixed charge, and the layer was put at the interface by hand. The potentials have no explicit long-range electrostatics. PET-MAD's energies favour large dipoles more than r²SCAN's do, so it probably exaggerates differences between layers. The slab's free faces can set its gap. The melt's height is fixed by an assumed volume for each oxide, which the added thickness mostly repeats.", "note": "This is one small glass. Its step scatters from glass to glass by 0.6 to 1.2 V, depending on the layer, so only the mean of many is a prediction. A state's shares are as the DFT code divides it among the atoms, and another division would give other shares.", "zero_of_the_shifts": "The blank only adds HfO₂ to HfO₂, which should shift nothing, yet its vacuum step lies 0.26 ± 0.05 V from that of the stack with no layer, for an unknown cause. So the zero of these shifts is unsure by about that much, and those from the blank were mostly more negative than the measured ones.", "threshold_shift_of_all_cells_V": {"mean": 0.004, "standard_error": 0.084, "cells": 123, "mean_from_the_stack_with_no_layer": 0.261}, "r2SCAN": {"vacuum_step_hafnia_less_silica_eV": -2.108, "slab_gap_eV": 2.884, "highest_filled_state_shares": {"O": 0.94, "Si": 0.02, "Hf": 0.01, "Be": 0.01, "V": 0.01}, "lowest_empty_state_shares": {"O": 0.27, "Si": 0.0, "Hf": 0.03, "Be": 0.01, "V": 0.69}, "threshold_shift_V": 0.646, "largest_force_left_eV_per_angstrom": 0.104, "dopants": {"Be": {"effective_coordination_number": 3.26, "oxygen_bond_angstrom": 1.586, "share_of_its_oxygens_on_Si": 0.46, "share_of_its_oxygens_on_Hf": 0.31}, "V": {"effective_coordination_number": 3.76, "oxygen_bond_angstrom": 1.708, "share_of_its_oxygens_on_Si": 0.31, "share_of_its_oxygens_on_Hf": 0.5}}, "Si_O_Si_bridges": 42, "oxygens_on_one_Si": 12, "O_O_bonds": 0}, "structure_from_the_learned_potentials": {"cell_angstrom": [10.5, 10.5, 29.0], "elements": "O Si O O O O O O O O O O O Si Si Si O O Si Si O O O O Si Si O Si Si O Si O Si O O O O Si O Si Si O O O Si O O O O O Si O O O O O O O Si O Si O Si O O Si Si Si Si O O O Hf O O Hf Hf O O O O O O O O O O O O Hf O O O Hf O Hf O O O O O O Hf O Hf O O Hf Hf Hf O O Hf O O O Hf Hf O O O O Hf O Hf Hf O Hf O Hf O Hf O O Hf Hf O O O Hf O O O Hf O O O Be V O O Be V O V Be O O O O O O O Be V O", "tags": "0110011100010000110011011111000110010011100000101001011000011110001100111112112222211121222111121121222111221121222211221121212211222112221112121111111111111111111111", "positions_angstrom": [[9.02, 7.674, 6.187], [7.231, 9.522, 14.264], [1.072, 6.229, 10.778], [6.569, 7.898, 8.797], [5.704, 0.952, 7.838], [2.861, 9.208, 12.757], [3.297, 7.496, 10.703], [2.474, 1.937, 9.63], [7.184, 9.766, 6.249], [5.627, 4.313, 5.621], [6.888, 3.154, 7.506], [5.811, 1.305, 19.107], [9.786, 10.264, 6.146], [10.114, 6.482, 6.525], [3.222, 9.884, 6.467], [6.782, 3.162, 5.877], [7.21, 8.06, 14.922], [3.134, 3.82, 14.863], [4.653, 4.762, 6.886], [9.652, 3.538, 6.161], [5.586, 6.006, 10.437], [10.444, 5.401, 12.948], [3.261, 10.345, 8.019], [5.855, 2.742, 9.871], [5.521, 5.609, 12.004], [2.443, 6.33, 9.935], [2.134, 9.869, 10.319], [6.051, 1.575, 15.476], [9.175, 4.836, 8.783], [6.327, 1.685, 5.387], [5.993, 0.391, 6.315], [7.102, 10.185, 10.143], [3.227, 9.027, 11.199], [0.166, 2.249, 6.02], [3.303, 5.57, 6.462], [2.274, 6.096, 14.419], [5.41, 5.811, 7.852], [2.508, 6.942, 6.879], [4.705, 9.683, 11.051], [5.492, 2.747, 11.454], [7.734, 8.804, 9.511], [2.224, 7.022, 8.472], [3.272, 8.268, 6.387], [9.987, 6.098, 8.117], [8.67, 9.215, 6.677], [1.891, 0.118, 5.846], [8.166, 7.936, 10.805], [4.352, 3.371, 7.723], [6.041, 1.308, 11.981], [10.084, 5.055, 5.715], [0.534, 0.724, 6.549], [9.714, 4.503, 10.295], [1.067, 7.062, 6.168], [1.345, 3.628, 11.468], [6.186, 4.062, 12.17], [8.748, 9.251, 8.299], [8.274, 3.358, 5.306], [9.363, 3.619, 7.745], [5.638, 2.512, 8.312], [3.888, 2.877, 11.545], [6.136, 10.306, 11.424], [4.03, 5.508, 12.56], [0.341, 4.923, 11.408], [4.597, 10.316, 5.747], [0.81, 0.624, 8.179], [6.348, 6.304, 9.052], [2.657, 3.287, 10.56], [1.835, 9.256, 13.992], [2.168, 0.381, 9.068], [7.698, 5.417, 9.047], [6.827, 9.329, 12.634], [2.959, 4.753, 9.801], [9.032, 3.349, 15.727], [8.748, 10.054, 14.332], [0.369, 0.805, 19.593], [1.948, 0.788, 23.262], [0.262, 7.419, 17.847], [0.437, 5.986, 19.361], [3.698, 7.186, 23.694], [3.697, 9.993, 23.634], [7.196, 9.995, 23.642], [7.199, 1.937, 23.692], [3.698, 4.744, 23.639], [8.625, 1.421, 19.122], [7.291, 3.711, 20.034], [1.024, 0.17, 14.018], [8.938, 4.791, 21.686], [0.706, 8.089, 13.654], [8.947, 7.512, 21.878], [8.947, 0.79, 23.264], [5.446, 10.039, 21.68], [5.251, 8.726, 17.918], [0.177, 8.726, 20.009], [5.206, 9.975, 19.532], [3.983, 6.223, 19.576], [1.948, 6.038, 23.266], [7.179, 9.104, 19.855], [4.601, 7.486, 15.466], [8.937, 10.039, 21.68], [3.414, 0.683, 19.053], [7.196, 4.746, 23.648], [5.447, 4.79, 21.685], [5.449, 0.789, 23.266], [6.461, 6.392, 16.844], [5.517, 5.008, 19.648], [7.447, 1.993, 16.314], [3.698, 1.934, 23.692], [0.199, 3.375, 22.166], [1.884, 10.018, 19.589], [2.341, 5.216, 19.395], [1.946, 4.786, 21.684], [4.927, 1.552, 16.612], [3.7, 8.624, 22.163], [1.949, 2.26, 21.874], [5.448, 7.511, 21.881], [1.945, 10.035, 21.679], [3.362, 8.201, 17.008], [9.039, 4.981, 19.448], [0.196, 9.994, 23.632], [0.199, 7.186, 23.692], [2.251, 6.688, 17.665], [2.704, 4.111, 17.72], [0.198, 8.623, 22.162], [0.471, 3.992, 15.745], [7.198, 3.38, 22.169], [9.127, 10.034, 19.547], [7.199, 7.188, 23.694], [3.699, 3.375, 22.166], [10.44, 3.468, 19.977], [7.15, 2.529, 18.286], [0.2, 1.935, 23.691], [8.947, 6.04, 23.269], [5.45, 2.262, 21.88], [1.653, 9.097, 17.84], [7.323, 7.675, 18.171], [5.449, 6.039, 23.27], [8.948, 2.263, 21.878], [0.197, 4.744, 23.637], [3.712, 3.594, 20.0], [3.936, 2.376, 18.116], [5.524, 3.796, 18.047], [1.948, 7.509, 21.876], [2.325, 1.944, 16.655], [7.198, 8.629, 22.166], [6.499, 6.677, 12.766], [7.801, 4.489, 14.84], [5.886, 2.619, 14.324], [3.699, 5.114, 14.016], [0.69, 6.456, 14.267], [6.2, 0.042, 14.932], [0.099, 6.791, 15.874], [6.422, 4.038, 14.26], [9.977, 0.787, 14.627], [8.743, 3.817, 17.78], [6.018, 6.671, 15.225], [7.298, 7.775, 12.032], [5.318, 5.175, 14.665], [3.591, 8.883, 20.102], [7.082, 6.297, 19.617], [9.449, 2.221, 13.952], [10.02, 1.252, 16.198], [8.993, 8.926, 17.889], [2.566, 9.0, 15.394], [10.034, 2.079, 19.482], [2.087, 3.505, 16.116], [8.951, 6.463, 18.017]]}, "structure_after_r2SCAN": {"cell_angstrom": [10.5, 10.5, 29.0], "elements": "O Si O O O O O O O O O O O Si Si Si O O Si Si O O O O Si Si O Si Si O Si O Si O O O O Si O Si Si O O O Si O O O O O Si O O O O O O O Si O Si O Si O O Si Si Si Si O O O Hf O O Hf Hf O O O O O O O O O O O O Hf O O O Hf O Hf O O O O O O Hf O Hf O O Hf Hf Hf O O Hf O O O Hf Hf O O O O Hf O Hf Hf O Hf O Hf O Hf O O Hf Hf O O O Hf O O O Hf O O O Be V O O Be V O V Be O O O O O O O Be V O", "tags": "0110011100010000110011011111000110010011100000101001011000011110001100111112112222211121222111121121222111221121222211221121212211222112221112121111111111111111111111", "positions_angstrom": [[9.02, 7.674, 6.187], [7.128, 9.358, 14.225], [1.069, 6.18, 10.746], [6.569, 7.898, 8.797], [5.704, 0.952, 7.838], [2.996, 9.276, 12.645], [3.304, 7.464, 10.673], [2.484, 1.922, 9.609], [7.184, 9.766, 6.249], [5.627, 4.313, 5.621], [6.888, 3.154, 7.506], [5.656, 1.262, 18.882], [9.786, 10.264, 6.146], [10.114, 6.482, 6.525], [3.222, 9.884, 6.467], [6.782, 3.162, 5.877], [7.059, 7.984, 15.077], [2.899, 3.626, 14.407], [4.653, 4.762, 6.886], [9.652, 3.538, 6.161], [5.592, 6.02, 10.432], [10.356, 5.339, 12.858], [3.261, 10.345, 8.019], [5.832, 2.733, 9.874], [5.41, 5.564, 11.953], [2.445, 6.298, 9.914], [2.119, 9.838, 10.284], [5.919, 1.458, 15.178], [9.175, 4.836, 8.783], [6.327, 1.685, 5.387], [5.993, 0.391, 6.315], [7.215, 10.139, 10.174], [3.272, 9.011, 11.086], [0.166, 2.249, 6.02], [3.303, 5.57, 6.462], [2.209, 5.994, 14.362], [5.41, 5.811, 7.852], [2.508, 6.942, 6.879], [4.755, 9.628, 10.851], [5.448, 2.656, 11.448], [7.77, 8.75, 9.511], [2.224, 7.022, 8.472], [3.272, 8.268, 6.387], [9.987, 6.098, 8.117], [8.67, 9.215, 6.677], [1.891, 0.118, 5.846], [8.13, 7.814, 10.797], [4.352, 3.371, 7.723], [6.04, 1.214, 11.913], [10.084, 5.055, 5.715], [0.534, 0.724, 6.549], [9.693, 4.451, 10.275], [1.067, 7.062, 6.168], [1.336, 3.591, 11.439], [6.104, 4.025, 12.145], [8.748, 9.251, 8.299], [8.274, 3.358, 5.306], [9.363, 3.619, 7.745], [5.638, 2.512, 8.312], [3.853, 2.8, 11.54], [6.153, 10.217, 11.367], [3.883, 5.471, 12.374], [0.328, 4.872, 11.348], [4.597, 10.316, 5.747], [0.81, 0.624, 8.179], [6.348, 6.304, 9.052], [2.652, 3.262, 10.538], [1.831, 9.263, 13.745], [2.168, 0.381, 9.068], [7.698, 5.417, 9.047], [6.734, 9.157, 12.589], [2.96, 4.72, 9.772], [8.848, 3.284, 15.353], [8.648, 9.887, 14.231], [0.146, 0.76, 19.157], [1.716, 0.705, 22.797], [0.052, 7.411, 17.574], [0.182, 5.926, 19.022], [3.465, 7.104, 23.229], [3.465, 9.911, 23.17], [6.964, 9.913, 23.177], [6.966, 1.854, 23.228], [3.465, 4.661, 23.175], [8.403, 1.386, 18.657], [7.051, 3.667, 19.578], [0.922, 0.116, 13.724], [8.705, 4.708, 21.221], [0.807, 8.034, 13.331], [8.714, 7.429, 21.414], [8.714, 0.707, 22.8], [5.214, 9.956, 21.216], [5.08, 8.675, 17.485], [-0.053, 8.662, 19.537], [5.009, 9.926, 19.103], [3.738, 6.149, 19.17], [1.715, 5.956, 22.802], [6.978, 9.037, 19.38], [4.406, 7.343, 15.148], [8.704, 9.957, 21.216], [3.236, 0.634, 18.666], [6.963, 4.664, 23.183], [5.214, 4.708, 21.22], [5.216, 0.706, 22.801], [6.136, 6.159, 16.629], [5.353, 5.04, 19.186], [7.36, 1.88, 15.899], [3.465, 1.852, 23.227], [-0.034, 3.292, 21.702], [1.678, 10.001, 19.14], [2.09, 5.14, 18.969], [1.713, 4.703, 21.219], [4.957, 1.485, 16.46], [3.467, 8.542, 21.699], [1.716, 2.177, 21.41], [5.215, 7.429, 21.416], [1.712, 9.952, 21.214], [3.19, 8.079, 16.721], [8.792, 4.934, 18.992], [-0.037, 9.911, 23.167], [-0.034, 7.104, 23.227], [1.983, 6.603, 17.345], [2.51, 4.078, 17.245], [-0.034, 8.541, 21.698], [0.294, 3.9, 15.421], [6.965, 3.297, 21.704], [8.89, 10.01, 19.093], [6.967, 7.105, 23.23], [3.466, 3.293, 21.701], [10.221, 3.402, 19.515], [6.86, 2.445, 17.846], [-0.033, 1.852, 23.226], [8.714, 5.958, 22.805], [5.218, 2.179, 21.416], [1.464, 9.031, 17.442], [7.14, 7.667, 17.624], [5.216, 5.957, 22.806], [8.715, 2.181, 21.414], [-0.036, 4.662, 23.173], [3.435, 3.511, 19.558], [3.705, 2.36, 17.769], [5.277, 3.766, 17.65], [1.715, 7.426, 21.412], [2.232, 1.823, 16.293], [6.965, 8.546, 21.702], [6.373, 6.602, 12.81], [7.586, 4.396, 14.497], [5.614, 2.495, 14.049], [3.49, 5.015, 13.796], [0.653, 6.453, 14.048], [6.042, -0.088, 14.723], [-0.075, 6.82, 15.534], [6.215, 3.898, 13.93], [9.865, 0.672, 14.369], [8.487, 3.763, 17.356], [5.796, 6.479, 14.989], [7.218, 7.664, 11.994], [5.081, 4.991, 14.456], [3.368, 8.813, 19.624], [6.906, 6.294, 19.173], [9.277, 2.061, 13.641], [9.962, 1.189, 15.914], [8.801, 8.926, 17.432], [2.512, 9.032, 15.165], [9.805, 2.025, 19.006], [1.904, 3.369, 15.706], [8.754, 6.432, 17.567]]}, "run_times": ["melt and quench of 2 cells with the learned potential PET-MAD, 64 runs (166 atoms): 1,975 to 5,824 s each on 4 vCPUs (AMD EPYC, Intel Xeon).", "r²SCAN relaxation, 127 runs (166 atoms): 112 to 1,187 s each on 16 vCPUs (AMD EPYC, Intel Xeon).", "HSE06 single point, 4 runs (166 atoms): 580 to 856 s each on 16 vCPUs (AMD EPYC, Intel Xeon)."]}